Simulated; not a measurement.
{"formula": "BAsO4", "space_group": "I-4", "property": "surface energy and band edges", "of": {"face": "(1 0 0)", "termination": "O, with O at 0.53 Å beneath it as cut"}, "method": {"name": "r²SCAN on a slab, with HSE06 for the band edges that are marked so", "program": "dft", "known_error": "In our tests on ten faces, ionisation energies were on average 0.4 eV off in HSE06 and 0.8 in r²SCAN, and up to 1.1 and 1.7 too low (MgO), and seven faces' affinities 0.3 and 0.4 eV off on average, and up to 0.9 and 1.2; the surface energy is untested."}, "notes": ["The cut parts groups that share a corner in the crystal, and leaves the bridging O on only one of them. Such a face may bond again in a way that wasn't found, and lie much lower.", "The band edges are the crystal's own, and leave out the face's states in the gap.", "The cut isn't flat, but goes round some atoms.", "The cut breaks 6.5 B–O (1.47 Å) bonds per nm², for the two new faces together.", "The slab is bare and stoichiometric. A learned potential (PET-OMat) chose its cut and starting positions, from which r²SCAN relaxed it, with its middle held. A reconstruction may have been missed.", "The remaining notes are on the crystal's structure and ground state.", "The gap in r²SCAN is typically 20 to 30% too narrow, by our tests."], "caution": "Some of these results are doubtful; see the notes after them.", "structure": {"cell": {"a": 4.486, "c": 6.813}, "sites": [["B", "2a", 0, 0, 0], ["As", "2c", 0, 0.5, 0.25], ["O", "8g", 0.1579, 0.2246, 0.1175]], "relaxed_in": "r²SCAN", "starting_structure": "a measured one from the Crystallography Open Database", "slab": {"atoms": 48, "thickness_A": 17.9, "surface_cell": {"a": 4.49, "b": 6.81, "gamma": 90.0}}}, "values": {"surface_energy_J_per_m2": 0.66, "ionisation_energy_eV": 10.35, "electron_affinity_eV": 4.82, "ionisation_energy_hse06_eV": 11.29, "electron_affinity_hse06_eV": 4.43, "gap_at_face_eV": 4.21, "filled_surface_states_above_valence_top_eV": 1.31, "tensile_surface_stress_averaged_over_directions_N_per_m": 0.2, "outer_atoms_move_out_from_slab_middle_A": {"O": 0.08}}, "ground_state": {"method": "r²SCAN", "program": "dft", "energy_above_hull_meV_per_atom": 0, "magnetic_order": "none"}, "notes_on_the_results": {"notes": ["The face's states suggest that broken B–O bonds are left dangling, and a face that rebonds can have a far lower energy and other band edges.", "The remaining notes are on the crystal's structure and ground state.", "An estimate puts this formula's other structure higher. It rests on a stored DFT result in the DFT code's r²SCAN+rVV10, shifted by a fit to the scale of the DFT code's r²SCAN. Only the shift depends on a structure that a learned potential relaxed."]}, "run_times": {"this_property": ["The learned potential PET-OMat, first guess at the structure, which DFT may not use (6 atoms): 7 s on 4 vCPUs (AMD EPYC).", "The learned potential PET-OMat, screening and relaxations of candidate slabs, 3 runs (at most 128 atoms): from 80 s (1 face) to 6.0 min (13 faces) on 16 vCPUs (AMD EPYC), summing to 9.6 min.", "r²SCAN relaxation in a fixed cell, 7 runs (cell with vacuum): from 16 s (30 atoms, 12 k-points, 6 steps) to 2.4 min (66 atoms, 36 k-points, 7 steps) on 16 vCPUs (AMD EPYC), summing to 6.2 min.", "r²SCAN single point, 6 runs: from 6 s (6 atoms, 165 k-points) to 24 s (30 atoms, 15 k-points, cell with vacuum) on 4 vCPUs (AMD EPYC), summing to 86 s.", "r²SCAN single point, 12 runs: from 15 s (30 atoms, 20 k-points, cell with vacuum) to 3.2 min (66 atoms, 78 k-points, cell with vacuum) on 16 vCPUs (AMD EPYC), summing to 15 min.", "r²SCAN single point with band energies, 3 runs (cell with vacuum): from 47 s (48 atoms, 15 k-points, bands at 26 k-points) to 3.5 min (66 atoms, 78 k-points, bands at 26 k-points) on 16 vCPUs (AMD EPYC), summing to 5.5 min.", "r²SCAN single point with band energies, 2 runs (6 atoms, bands at 1 k-point): 4 s (5×5×5 k-mesh) and 7 s (75 k-points) on 4 vCPUs (AMD EPYC).", "HSE06 single point with band energies (6 atoms, 75 k-points, bands at 2 k-points): 8 s on 16 vCPUs (AMD EPYC).", "HSE06 single point, 3 runs (cell with vacuum): from 1.8 min (30 atoms, 6 k-points) to 31 min (42 atoms, 10 k-points) on 16 vCPUs (AMD EPYC), summing to 36 min.", "Together these used 19 vCPU-hours.", "These runs were for 4 cuts of its faces together."]}}